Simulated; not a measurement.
{"formula": "Bi2SiO5", "space_group": "Cmc2_1", "property": "point defect", "of": {"defect": "Sm on Bi's site"}, "method": {"name": "r²SCAN supercell at one k-point, searched from several starting structures in PBEsol, relaxed in VASP, given its energies by single points in our DFT code, corrected for its size, and set against HSE06's band edges, with the 4f electrons of Sm held in the core, as many as Sm³⁺ has", "program": "VASP 6.6.1 for the supercells' structures, with our DFT code for their energies, our DFT code for the band edges and the permittivity, and pydefect 0.10.1 for the correction", "known_error": "This sort of defect wasn't checked systematically, but donors' levels deeper than 0.1 eV were 0.4 eV from measured ones on average, and anion vacancies' 0.6 eV; any level at which the 4f shell of Sm gains or loses an electron is missing, and so is any charge that needs one; formation energies were 0.5 eV off for Schottky and Frenkel pairs, nearly all in halides, and a like calculation of neutral oxygen vacancies was 0.8 eV off. All those tests but the oxygen vacancies' had VASP's energies for the supercells, and not our DFT code's. The cells weren't relaxed again in our DFT code, which would usually change the energies only slightly."}, "notes": ["Charges from +4 to −2 were calculated, in a supercell of 64 atoms whose images lie 9.7 Å apart. There, at one mean-value k-point, away from Γ, VASP relaxed 22 defect structures with PBEsol, and then, with r²SCAN, the best at each charge that the defect held. A relaxation stops, often at its first step in the second functional, once it is predicted to gain under 4 meV more in the first or 8 meV in the second, and that gain is counted. One that runs out of steps may have up to 50 meV left. The size correction (after Kumagai and Oba) uses a static permittivity of 16 to 46 by axis.", "The remaining notes are on the crystal's structure and ground state.", "With spin–orbit coupling a gap in r²SCAN is usually too narrow, so it needn't be nearer the real one than the gap without."], "caution": "Some of these results are doubtful; see the notes after them.", "values": {"host_band_gap_eV": 4.02, "stable_charges": [2, 0], "further_charges_may_be_stable": true, "transition_levels": [{"charges": "+2/0", "above_valence_band_eV": 0.6, "below_conduction_band_eV": 3.43}], "formation_energy_with_fermi_level_at_valence_band_top_eV": {"+2": null, "0": 0.35}, "formation_energy_with_fermi_level_in_mid_gap_eV": 0.35, "growth_for_these_energies": {"favours_the_defect": "most", "chemical_potentials_from_elements_at_0_K_eV": {"Sm": -6.43, "Bi": 0.0}, "in_equilibrium_with": ["the phases into which the crystal would decompose, in its place", "solid Sm₂SiO₅ from the Materials Project"]}}, "structure": {"cell": {"a": 15.236, "b": 5.49, "c": 5.34}, "sites": [["Bi", "8b", 0.1654, 0.2186, 0], ["Si", "4a", 0, 0.3223, 0.4382], ["O", "4a", 0, 0.4777, 0.7036], ["O", "8b", 0.0909, 0.1741, 0.4179], ["O", "8b", 0.2512, 0.4864, 0.2248]], "relaxed_in": "r²SCAN", "starting_structure": "a calculated one from the Materials Project"}, "ground_state": {"method": "r²SCAN", "program": "our DFT code", "energy_above_hull_meV_per_atom": 11, "magnetic_order": "none"}, "notes_on_the_results": {"notes": ["Aligned by the mean electrostatic potential, HSE06's valence-band top lies 0.55 eV below r²SCAN's, and its conduction-band bottom 0.20 eV above r²SCAN's, whose gap is 3.27 eV with the supercell's settings. These values leave out spin–orbit coupling, which narrows the ground state's gap by 0.35 eV. Unless it is said below, a deep level stays put while those edges move, so its depth changes by that edge's shift.", "The formation energies and levels are from single points in our DFT code with r²SCAN, at the same k-point, on the structures that VASP relaxed: the perfect cell's and the defect's at charges of +4, +3, +2, +1 and 0, and also as the trapped hole distorts it. The elements' energies are our DFT code's too, as the chemical potentials are. The structures, the spins, the orbitals that decide which states count and the relaxation that follows a capture are VASP's. So are r²SCAN's own gap and band edges above, and the energy by which the perfect crystal traps a carrier, which therefore compares only roughly with the energies here. Our DFT code holds the 4f electrons of Sm in the core too, with an f projector that was set by agreement with VASP.", "The level (+2/0) takes more than one electron at once (negative U), and there the charge +1 lies 0.33 eV higher with its hole self-trapped (and its self-interaction taken out).", "At a charge of 0, it has 6 O at 2.33 to 2.46 Å, where Bi had 6 O at 2.16 to 2.55 Å. At a charge of +2, it has 8 O at 2.28 to 2.75 Å, where Bi had 6 O at 2.16 to 2.55 Å, and lies 0.4 Å off the site, and one O atom has moved 1.1 Å off its site. At a charge of +3, with one unpaired electron and 84% of the atoms' spin on two O, it has 8 O at 2.35 to 2.69 Å, where Bi had 6 O at 2.16 to 2.55 Å, and lies 0.5 Å off the site, and one O atom has moved 0.9 Å off its site.", "These energies put the crystal 11 meV per atom above its competing phases of other formulas, which is within the functional's error, so it is taken as level with them, which narrows the chemical potentials' range or fixes them.", "At a charge of 0 at least one starting structure didn't settle, or rearranged the whole cell, and is left out. The 4f electrons of Sm are held in the core, so any band edge, level or trapping that they would bring is left out.", "At a charge of +3 the last hole lies on the host, is repelled by the defect, and is bound by less than the valence-band top moves from r²SCAN to HSE06, so that charge isn't counted. Whether a charge more positive than +2 is stable isn't known, since that turns on an energy that this method can't give.", "With the Fermi level at the valence-band top, the formation energy is 0.09 eV at a charge of +1. By these runs that charge is never stable.", "O₂ is taken as no richer than at 1000 K and 1 bar, and all else is at 0 K. With the Fermi level near enough to the valence-band top its energy is below zero, so it would form until it had pushed the Fermi level back.", "By this method, but for the move of the valence-band top to HSE06's, the last hole at a charge of +2 is bound hardly more deeply, if at all, than one that traps itself in the perfect crystal, which gains 0.32 eV with its self-interaction avoided. So it may belong or pass to the host, and that charge may not be stable. An electron that might trap itself beside it wasn't sought. This Sm has no valence electron left to give once the defect's charge is 0, so at +2 the further holes are on the host's atoms, some of which may have formed a new bond. Only the nearest neighbours are listed, so longer bonds may be left out. In such a compound of Bi, HSE06's gap may be too wide as well as too narrow, and the levels' depths err with it. The edges' error also passes into the formation energies of charged states, and of those with a shallow or localised carrier.", "With two or more holes, this defect may have a lower structure than the search found, since the atoms around it can then bond or move in more ways than were tried. So the values that this is likeliest to change aren't given, and the others are for the structures that were found.", "The remaining notes are on the crystal's structure and ground state.", "Without spin–orbit coupling, a wide gap in r²SCAN of an oxide of Bi is typically within about 10% of the measured edge of absorption."]}, "run_times": {"this_property": ["Our DFT code, HSE06 single point (16 atoms, 24 k-points): 20 s on 16 vCPUs (AMD EPYC).", "Our DFT code, r²SCAN single point with band energies, 2 runs (16 atoms, 100 k-points): 19 s (bands at 4 k-points) and 31 s (bands at 14 k-points) on 4 vCPUs.", "Our DFT code, r²SCAN DFPT Γ-point phonons, permittivity and Born charges with their ground state (16 atoms, 36 k-points, 36-point k-mesh for the density and further k-points of its own for the field's response): 72 s on 4 vCPUs (AMD EPYC 9R05).", "Our DFT code, r²SCAN DFPT Γ-point phonons with their ground state (16 atoms, 200 k-points): 54 s on 16 vCPUs (AMD EPYC).", "pydefect, finite-size charge corrections, 34 runs: 2 to 7 s each on 4 vCPUs, summing to 1.9 min.", "Our DFT code, r²SCAN single point, 6 runs (64 atoms, 1 k-point): from 9 s to 22 s (spin-polarised, charged cell) on 16 vCPUs (Intel Xeon), summing to 84 s.", "Our DFT code, r²SCAN single point (64 atoms, 1 k-point): 20 s on 4 vCPUs (Intel Xeon).", "Its runs, timed or not, include those on the perfect crystal, and any on an element, but not those behind its hull of competing phases."]}}